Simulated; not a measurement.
{"formula": "LaN", "space_group": "P6_3mc", "property": "band gap under pressure", "method": {"name": "r²SCAN, from cells of slightly less and more volume with the shape and atoms relaxed, at 0 K", "program": "dft", "known_error": "In our tests of r²SCAN on nine mostly stiff crystals without moments, the gap's dE/d ln V was on average 1.0 eV from the measured one and its dE/dP 7 meV per GPa, though a soft crystal's error per GPa can be many times that."}, "notes": ["The remaining notes are on the crystal's structure and ground state.", "The gap in r²SCAN is typically 20 to 30% too narrow, by our tests."], "caution": "Some of these results are doubtful; see the notes after them.", "structure": {"cell": {"a": 4.157, "c": 5.857}, "sites": [["La", "2b", "1/3", "2/3", 0], ["N", "2b", "1/3", "2/3", 0.4207]], "relaxed_in": "r²SCAN", "starting_structure": "a calculated one from the Alexandria database"}, "values": {"gap_slope_with_pressure_meV_per_GPa": -3.6, "gap_slope_with_log_volume_eV": 0.3, "least_direct_gap_slope_with_log_volume_eV": 5.77, "hydrostatic_bulk_modulus_GPa": 81.8}, "measured": ["Measured on LaN (rocksalt (B1), Fm-3m): bulk modulus 135 GPa (powder, 300 K, high-pressure XRD).", "Measured on LaN (Fm-3m): bulk modulus 135.5 GPa (powder, high-pressure XRD)."], "ground_state": {"method": "r²SCAN", "program": "dft", "energy_above_hull_meV_per_atom": 26, "band_gap_eV": 1.45, "magnetic_order": "none"}, "notes_on_the_results": {"notes": ["With 2% less and more volume (steps of 0.02 in ln V), and the shape and atoms relaxed, the pressure changes by +1.68 and −1.59 GPa, which is a bulk modulus of 81.8 GPa. Each 1% of volume changes a by 0.02% and c by 0.96%.", "The r²SCAN gap changes by −5 meV when squeezed and by +7 meV when stretched, so dE/d ln V is 0.30 eV and dE/dP is −3.6 meV per GPa.", "The least direct gap changes by −116 meV when squeezed and by +115 meV when stretched, so its dE/d ln V is 5.77 eV and its dE/dP is −70.6 meV per GPa.", "A slope of under 1 eV in the volume is within the method's error, so even its sign is unsure.", "The remaining notes are on the crystal's structure and ground state.", "The crystal lies 26 meV per atom above another structure of this formula, one from our own calculations in space group I4mm.", "Another structure of this formula, a measured one (COD 1537959) in space group Fm-3m, lies 15 meV per atom below the crystal."]}, "run_times": {"this_property": ["r²SCAN relaxation in a fixed cell, 7 runs (4 atoms, 567 k-points): from 6 s (1 step) to 12 s (3 steps) on 4 vCPUs (AMD EPYC), summing to 66 s.", "r²SCAN single point with band energies, 3 runs (4 atoms, 144 k-points, bands at 49 k-points): 7 to 8 s each on 4 vCPUs (AMD EPYC), summing to 22 s.", "Together these used 5.9 vCPU-minutes."]}}